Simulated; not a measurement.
{"formula": "Ba3In2P4", "space_group": "C2/c", "property": "point defect", "of": {"defect": "In on Ba's site", "site": ["Ba", "4e", 0, 0.0989, 0.25]}, "method": {"name": "r²SCAN+rVV10 supercell at one k-point, searched from several starting structures in PBEsol, corrected for its size, and set against HSE06's band edges", "program": "VASP 6.6.1, with our DFT code for the band edges and the permittivity, and pydefect 0.10.1 for the correction"}, "notes": ["Charges from +1 to −1 were calculated, in a supercell of 54 atoms whose images lie 10.9 Å apart. There, at one mean-value k-point, away from Γ, VASP relaxed twelve defect structures with PBEsol, and then, with r²SCAN+rVV10, the best at each charge that the defect held. A relaxation stops, often at its first step in the second functional, once it is predicted to gain under 4 meV more in the first or 8 meV in the second, and that gain is counted. One that runs out of steps may have up to 50 meV left. The size correction (after Kumagai and Oba) uses a static permittivity of 16 to 21 by axis. Of two sites it is on the one that is lowest at a charge of +1, by 0.21 eV in PBEsol. Its other charges were started only there, and on another site its levels may differ.", "The remaining notes are on the crystal's structure and ground state.", "The gap in r²SCAN+rVV10 is typically 20 to 30% too narrow, by our tests."], "caution": "Some of these results are doubtful; see the notes after them.", "values": {"host_band_gap_eV": 1.82, "stable_charges": [1, 0, -1], "further_charges_may_be_stable": true, "transition_levels": [{"charges": "+1/0", "above_valence_band_eV": 0.72, "below_conduction_band_eV": 1.1}, {"charges": "0/-1", "above_valence_band_eV": 0.81, "below_conduction_band_eV": 1.01}], "formation_energy_with_fermi_level_at_valence_band_top_eV": {"+1": 0.51, "0": 1.23, "-1": 2.04}, "formation_energy_with_fermi_level_in_mid_gap_eV": 1.13, "growth_for_these_energies": {"favours_the_defect": "most", "chemical_potentials_from_elements_at_0_K_eV": {"In": -0.4, "Ba": -2.34}, "in_equilibrium_with": ["solid BaIn₂P₂ from the Materials Project", "solid BaP₂ from the Materials Project"]}, "opposite_growth": {"chemical_potentials_from_elements_at_0_K_eV": {"In": -0.47, "Ba": -1.91}, "in_equilibrium_with": ["solid Ba₃P₄ from the Materials Project", "solid Ba₃InP₃ (structure by analogy)"], "adds_to_formation_energy_eV": 0.5}, "unpaired_electrons": {"+1": 0, "0": 1, "-1": 0}, "capture_of_a_carrier": {"charge_before": 0, "captures": "electron", "zero_phonon_line_eV": 1.01, "relaxation_energy_eV": 0.33, "mean_phonon_energy_meV": 21, "huang_rhys_factor": 15.3, "classical_barrier_to_nonradiative_capture_eV": 0.36, "emission_peak_if_radiative_eV": 0.68, "emission_width_at_300_K_eV": 0.31}}, "structure": {"cell": {"a": 14.012, "b": 10.871, "c": 7.07, "beta": 90.14}, "sites": [["Ba", "4e", 0, 0.0989, 0.25], ["Ba", "8f", 0.1225, 0.3705, 0.5438], ["In", "8f", 0.2037, 0.1224, 0.9158], ["P", "8f", 0.1162, 0.3253, 0.027], ["P", "8f", 0.1581, 0.0854, 0.568]], "relaxed_in": "r²SCAN+rVV10", "starting_structure": "a calculated one from the Materials Project"}, "ground_state": {"method": "r²SCAN+rVV10", "program": "our DFT code", "energy_above_hull_meV_per_atom": 0, "magnetic_order": "none"}, "notes_on_the_results": {"notes": ["Aligned by the mean electrostatic potential, HSE06's valence-band top lies 0.22 eV below r²SCAN+rVV10's, and its conduction-band bottom 0.18 eV above r²SCAN+rVV10's, whose gap is 1.42 eV with the supercell's settings. Unless it is said below, a deep level stays put while those edges move, so its depth changes by that edge's shift.", "At a charge of +1, it has 4 P at 2.65 to 2.99 Å and 2 In at 3.75 Å, where Ba had 6 P at 3.16 to 3.35 Å and 2 In at 3.72 Å (of which 2 P are now 3.77 to 3.84 Å away), and lies 0.5 Å off the site. At a charge of 0, with one unpaired electron and 36% of the atoms' spin on one In, it has 4 P at 2.80 to 3.11 Å and 2 In at 3.70 Å, where Ba had 6 P at 3.16 to 3.35 Å and 2 In at 3.72 Å (of which 2 P are now 3.69 to 3.72 Å away), and lies 0.3 Å off the site. At a charge of −1, it has 6 P at 3.03 to 3.63 Å and 2 In at 3.69 Å, where Ba had 6 P at 3.16 to 3.35 Å and 2 In at 3.72 Å.", "At a charge of 0 the defect can capture an electron from the conduction-band bottom, which frees 1.01 eV. The atoms then move, by 3.9 amu^½ Å in mass-weighted distance, and give 0.33 eV to phonons, so the emission peaks at 0.68 eV. Of that relaxation, 0.09 eV is the correction for the cell's size, mostly for the ions' polarisation beyond it. The motion and its forces are only those within the cell. By the forces that set off that motion, the phonons' mean energy is 21 meV, and so the Huang–Rhys factor is 15. That makes the band 0.20 eV wide at half its height in the cold, and 0.31 eV at 300 K. The two states' parabolas cross 0.36 eV up, which is the classical barrier to capture without light. Any error in HSE06's gap passes into these energies. Stiff modes rule the phonons' mean energy, so the Huang–Rhys factor is a lower bound. In our tests in GaN, this method's emission peaks were 0.15 to 0.9 eV too low.", "A separate search, for the crystal's doping limits, found this defect lower, with a formation energy at the valence-band top of 1.77 eV at a charge of −1, though perhaps on another site. So a stable charge or a level may be missing or wrong here.", "The charge 0 is stable by only 0.05 eV, which is within this method's error, so it may not be stable at all. Only the nearest neighbours are listed, so longer bonds may be left out.", "The remaining notes are on the crystal's structure and ground state.", "Learned potentials relaxed some other structures of this formula and put them higher, and DFT didn't calculate them, so one may still be lower."], "on_the_method": {"known_error": "This sort of defect wasn't checked systematically, but donors' levels deeper than 0.1 eV were 0.4 eV from measured ones on average, and anion vacancies' 0.6 eV; formation energies were 0.5 eV off for Schottky and Frenkel pairs, nearly all in halides, and a like calculation of neutral oxygen vacancies was 0.8 eV off."}}, "run_times": {"this_property": ["Our DFT code, r²SCAN single point (18 atoms, 24 k-points): 9 s on 4 vCPUs (AMD EPYC).", "Our DFT code, r²SCAN single point (18 atoms, 90 k-points): 9 s on 16 vCPUs (AMD EPYC).", "Our DFT code, r²SCAN single point with band energies, 3 runs (18 atoms, 24 k-points): from 9 s (bands at 15 k-points) to 17 s (bands at 58 k-points) on 16 vCPUs (AMD EPYC), summing to 36 s.", "Our DFT code, HSE06 single point with band energies (18 atoms, 30 k-points, bands at 3 k-points): 4.6 min on 32 vCPUs (AMD EPYC).", "Our DFT code, r²SCAN single point with band energies (18 atoms, 36 k-points, bands at 4 k-points): 23 s on 4 vCPUs (AMD EPYC).", "Our DFT code, r²SCAN DFPT Γ-point phonons, permittivity and Born charges with their ground state (18 atoms, 30 k-points, further k-points of its own for the field's response): 2.4 min on 16 vCPUs (AMD EPYC).", "pydefect, finite-size charge corrections, 14 runs: 2 to 3 s each on 4 vCPUs, summing to 30 s.", "Its runs, timed or not, include those on the perfect crystal, and any on an element, but not those behind its hull of competing phases."]}}